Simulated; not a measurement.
{"formula": "Ca5FeO6", "space_group": "C2/m", "property": "Bader charges", "method": {"name": "r²SCAN+U (U = 2.5 eV on Fe), with Bader's analysis of the density", "program": "our DFT code", "known_error": "In our tests on over 100 crystals, our DFT code's and VASP's mean charges of an element differed by 0.01 e in the median, and by about 0.3 e at most, in perchlorates, where our DFT code's match a calculation with all the electrons."}, "notes": ["A Bader charge is not an oxidation state: in a salt it's usually smaller, and in an alloy it also counts how the atoms share the space.", "Our own script averages the atoms' charges, and gives any maximum of the density on a bond between two like atoms of a non-metal or metalloid to those atoms.", "The remaining notes are on the crystal's structure and ground state.", "In our tests on oxides, the gap in r²SCAN with a U missed measured ones by 0.5 eV on average, and was about as often too wide as too narrow.", "r²SCAN+U can choose the wrong magnetic order, or give one to a crystal that really has none."], "caution": "The crystal's structure or ground state is in some doubt; see the notes after the results.", "values": {"mean_charges_e": {"Ca": 1.52, "Fe": 1.37, "O": -1.5}, "mean_basin_volumes_Å3": {"Ca": 11.4, "Fe": 11.1, "O": 15.0}}, "structure": {"cell": {"a": 5.752, "b": 10.073, "c": 5.743, "beta": 108.51}, "sites": [["Ca", "2a", 0, 0, 0], ["Ca", "4g", 0, 0.335, 0], ["Ca", "4h", 0, 0.1695, 0.5], ["Fe", "2d", 0, 0.5, 0.5], ["O", "4i", 0.2674, 0, 0.7313], ["O", "8j", 0.2484, 0.1646, 0.2476]], "relaxed_in": "r²SCAN+U (U = 2.5 eV on Fe)", "starting_structure": "a calculated one from the Alexandria database"}, "ground_state": {"method": "r²SCAN+U", "program": "our DFT code", "energy_above_hull_meV_per_atom": 34, "magnetic_order": "antiferromagnetic", "kind_of_order_is_decided_in_this_method": false}, "notes_on_the_results": {"notes": ["The remaining notes are on the crystal's structure and ground state.", "The lowest calculated mixture of competing phases rests on the fitted energy of Fe, with which that metal's compounds are usually off by 0.1 eV for each of its atoms, and seldom by over 0.3. Alloys and other metal-rich compounds of Fe are left out in r²SCAN+U, and one of them might lower the mixture.", "The magnetic order is undecided, since the lowest states are too close to rank with confidence.", "The gap depends on the order: in r²SCAN+U and on the same k-points, another state, with a net moment of 4.0 μB per formula unit, has a gap that is 0.25 eV narrower."]}, "run_times": {"this_property": ["Our DFT code, r²SCAN+U single point with Bader charges (24 atoms, 147 k-points, spin-polarised): 38 s on 16 vCPUs (AMD EPYC)."]}}